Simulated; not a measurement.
{"step": "Ti(HN(CH3)2)(NH)* → Ti(NH)* + HN(CH3)2*", "face": "TiN(100)", "about": "Part of a network of reactions for the thermal atomic layer deposition of TiN on itself. The slab was cut from the crystal at rev-vdW-DF2's lattice (a = 4.230 Å), and is 6.4 Å thick, with its lowest 50% of atoms held and N and Ti outermost. In rev-vdW-DF2 it had the lowest surface energy of 6 endings with the film's own formula, of 6 low-index faces that aren't polar, each in its smallest cell. In rev-vdW-DF2's tests of this slab with Cl, CO and an adatom, a finer k-mesh than the energies' moved an energy of adsorption by up to 0.03 eV (1.4%), a wider cell (where the site was the same) by 0.010 eV (0.5%), and more held layers by 0.12 eV (6.2%), where the percentages are of those energies' mean size. Its low work function can bring the program's warning of density in the vacuum, but 7.5 Å more vacuum moved the energies of NH₃, NH₂ and Br by under 0.001 eV (0.1% of their binding). Vibrations are taken on a rigid slab, so by the reduced mass the stretch of a bond to one of its N, other than H's, can be a quarter or more too low.", "method": "Plane-wave PAW DFT in our DFT code. rev-vdW-DF2 made the structures and vibrations, from starts that learned potentials proposed, and r²SCAN+rVV10, optB88-vdW and RPBE are single points on those structures. optB88-vdW is close kin to rev-vdW-DF2, so their agreement shows little, and RPBE has no dispersion, so it binds large fragments too weakly. A star marks what is adsorbed. Each fragment is alone in its cell on a clean face, where a film that grows is crowded and rough. Energies are electronic, with no zero-point energy unless they say so. The slab is Ti48N48, with its lowest 48 atoms held, in a cell of 1.07 nm² by 25 Å, with a dipole correction. Its k-mesh is 2×2 shifted for structures and 3×3 for energies, which are extrapolated from a Gaussian smearing of 0.2 eV. Each energy had a search for lower electronic states. rev-vdW-DF2's also tested for a magnet, and the other methods have spin only where it found one. Wavenumbers are with the slab held still, so by the reduced mass the stretch of a bond to one of its atoms is too low, by up to about half where that atom is much the lighter. Reactants and products are each at their lowest found, and apart, from runs that aren't among those timed here. Atoms count as bonded within 1.22 times the sum of their covalent radii plus 0.1 Å, and hollows of different stacking aren't told apart.", "search": "The learned potential PET-MAD began 18 scans and 40 guesses with the bonds half made, and refined the lowest, which it also tried at 24 other places. Another learned potential climbed from 32 copies of the lowest tops. DFT tried 3 of the lowest paths, and a lower one may exist. Moves between sites and conformers are taken to be faster than the step. One calculator jumped between all these structures, which is the likely cause of any warning on its trajectory's energy.", "known_errors": ["Against 15 barriers of small molecules on Ru, Rh, Ir and NiAl, derived from measurements (three are those of functionals that match molecular beams, one of them RPBE), the mean absolute error was 0.41 eV (46% of the mean size) in rev-vdW-DF2, 0.50 (55%) in r²SCAN+rVV10, 0.35 (39%) in optB88-vdW and 0.16 (18%) in RPBE. On average rev-vdW-DF2 put the 7 from the gas 0.56 eV (77%) too low, the 5 splittings on the surface 0.29 eV (31%) too low and the 3 recombinations 0.28 eV (22%) too high. In rev-vdW-DF2, 29 differences between them of over 0.2 eV (0.87 on average) were 58% off, and 86% had the right sign. So rev-vdW-DF2 missed our pass mark (0.2 eV and 25%, with differences under 50% off and 85% right in sign). RPBE met it. Trends between faces are barely tested. No measured case had a halogen, a precursor or a large ligand, or was on Mo or a silicide.", "In all 26 whole reactions that were checked against tabulated enthalpies (of metal halides, carbonyls and RuO₄), all four methods put the way from the gaseous precursor to the film too far uphill, by a mean 1.6 to 1.9 eV a molecule (47% to 57% of the mean size). Their spread doesn't show this error, and how it's shared among the steps is unknown.", "A random 162 steps were searched again on PET-MAD alone, about three times as hard and from another seed. In rev-vdW-DF2 its top was over 0.1 eV lower (about 14% of a typical barrier) in 24, and that much higher in 11. Only 10 of the lower ones were converged saddles that lead to the products, and those were at most 0.5 eV lower.", "As a test of the program alone, VASP made r²SCAN+rVV10 single points on the same structures for 1099 steps of smaller fragments without spin. Its barriers differed from our DFT code's by a mean 0.004 eV (0.6% of their mean size), and by at most 0.03."], "outcome": "The top is a saddle that was converged on DFT's forces, with a negative curvature along its mode. DFT relaxations from its two sides gave the structures before and after it. Those could stop at 0.05 eV/Å, so either may be a shelf and no true minimum.", "top_above_the_reactants_eV": {"rev-vdW-DF2": 0.95, "r²SCAN+rVV10": 0.96, "optB88-vdW": 0.94, "RPBE": 1.02, "range": "0.08 eV, 8% of their mean size (0.02 eV without RPBE)"}, "reaction_energy_eV": {"rev-vdW-DF2": 0.43, "r²SCAN+rVV10": 0.46, "optB88-vdW": 0.42, "RPBE": 0.67, "range": "0.25 eV, 51% of their mean size (0.04 eV without RPBE)", "signs": "agree"}, "rates": {"about": "By transition-state theory, at kT/h over the highest in free energy of the top and the two sides, with no tunnelling, diffusion or count of equivalent paths. Where two fragments meet, a constant is per site, and is to be multiplied by both coverages. The adsorbate's atoms vibrate harmonically on a rigid slab, with imaginary modes and those under 50 cm⁻¹ raised to that, which understates the entropy of what is loosely bound.", "°C": [200, 300, 400], "forward": {"rev-vdW-DF2_zero_point_change_to_the_top_eV": -0.06, "rev-vdW-DF2_prefactor_over_the_top_at_300_°C_per_s": "2.3e+12", "log10_rate_constant_per_s": {"rev-vdW-DF2": [2.9, 4.5, 5.7], "r²SCAN+rVV10": [2.8, 4.5, 5.7], "optB88-vdW": [3.0, 4.6, 5.8], "RPBE": [2.1, 3.9, 5.2], "range": [0.9, 0.7, 0.6], "range_without_RPBE": [0.2, 0.1, 0.1]}}, "backward": {"rev-vdW-DF2_zero_point_change_to_the_top_eV": -0.06, "rev-vdW-DF2_prefactor_over_the_top_at_300_°C_per_s": "3.9e+12", "log10_rate_constant_per_s": {"rev-vdW-DF2": [7.7, 8.6, 9.2], "r²SCAN+rVV10": [7.9, 8.7, 9.3], "optB88-vdW": [7.6, 8.5, 9.1], "RPBE": [9.5, 10.0, 10.4], "range": [1.9, 1.5, 1.3], "range_without_RPBE": [0.3, 0.2, 0.2]}}}, "in_rev-vdW-DF2": {"apart": {"Ti(HN(CH3)2)(NH)*": "Ti to 1 N and 4 Ti; N to 1 Ti", "Ti(NH)*": "Ti to 1 N and 4 Ti; N to 1 Ti", "HN(CH3)2*": "N to 1 Ti"}, "along_the_path": {"before": {"eV_against_the_top_on_the_structures_mesh": -0.95, "parting_Ti1–N6_Å": 2.24, "bonded": "Ti to 1 N and 4 Ti; N to 1 Ti"}, "top": {"eV_against_the_top_on_the_structures_mesh": 0.0, "parting_Ti1–N6_Å": 3.61, "bonded": "Ti to 1 N and 4 Ti; N to 1 Ti"}, "after": {"eV_against_the_top_on_the_structures_mesh": -0.52, "parting_Ti1–N6_Å": 5.08, "bonded": "Ti to 1 N and 4 Ti; N to 1 Ti (×2)"}}, "at_the_top": {"bonds_to_the_slab_Å": {"Ti1–N(s)": [1.92], "Ti1–Ti(s)": [2.83, 2.9, 3.08, 3.08], "N12–Ti(s)": [2.07]}, "own_bonds_Å": {"C2–N6": 1.46, "Ti1–C8": 2.54, "N6–C8": 1.45, "Ti1–H10": 2.1, "Ti1–N12": 1.81}, "bader_charge_e": 0.02, "bader_charges_e": {"Ti1": 1.14, "C2": 0.33, "N6": -0.97, "C8": 0.25, "N12": -1.35}, "work_function_eV": {"clean": 3.17, "with_it": 2.61}, "d_band_centre_of_the_bonded_atoms_when_clean_eV": 0.79, "largest_move_of_a_slab_atom_Å": 0.22, "wavenumbers_cm-1": "66i 49 66 83 108 140 147 158 167 256 272 299 340 374 468 527 674 730 924 1043 1073 1125 1133 1273 1333 1403 1406 1428 1436 1462 1535 2510 2689 2842 2859 2957 3006 3408 3450", "structure_Å": "Ti1 0.00 0.00 1.94; C2 2.91 -3.34 3.49; H3 3.61 -2.54 3.21; H4 3.32 -4.30 3.13; H5 2.85 -3.37 4.60; N6 1.62 -3.10 2.85; H7 1.00 -3.91 2.92; C8 0.96 -1.90 3.32; H9 -0.10 -1.92 2.97; H10 1.56 -1.02 2.92; H11 0.94 -1.78 4.43; N12 -0.46 1.75 2.11; H13 -0.64 2.52 2.75; Ti(s) 0.33 -2.25 -0.15; Ti(s) -0.54 2.05 0.06; Ti(s) 2.05 0.35 -0.08; Ti(s) -2.26 -0.53 -0.09; N(s) -0.10 -0.10 0.03"}}, "run_times": ["a search for a fragment's poses with the learned potential PET-MAD (109 atoms): 615 s on 16 vCPUs (AMD EPYC).", "a search for a step's saddles with the learned potential PET-MAD (109 atoms): 1,987 s on 16 vCPUs (Intel Xeon).", "rev-vdW-DF2 search for a saddle and its ends in our DFT code, with the learned potential PET-MAD choosing the steps, 2 runs (109 atoms): 830 to 873 s each on 16 vCPUs (AMD EPYC).", "rev-vdW-DF2 relaxation of a slab in our DFT code (96 atoms): 72 s on 16 vCPUs (Intel Xeon).", "rev-vdW-DF2 single point on a slab in our DFT code, with a search for lower electronic states, 3 runs (96 to 109 atoms): 53 to 490 s each on 16 vCPUs (AMD EPYC, Intel Xeon).", "r²SCAN+rVV10 single point on a slab in our DFT code, with a search for lower electronic states, 2 runs (96 to 109 atoms): 141 to 156 s each on 16 vCPUs (AMD EPYC).", "optB88-vdW single point on a slab in our DFT code, with a search for lower electronic states, 2 runs (96 to 109 atoms): 53 to 75 s each on 16 vCPUs (AMD EPYC, Intel Xeon).", "RPBE single point on a slab in our DFT code, with a search for lower electronic states, 2 runs (96 to 109 atoms): 48 to 125 s each on 16 vCPUs (AMD EPYC, Intel Xeon).", "searches for saddles and their ends with a learned potential, and not DFT (109 atoms): 36 s on one shared H100.", "rev-vdW-DF2 force constants of an adsorbate by finite differences in our DFT code, 3 runs (109 atoms): 487 to 1,336 s each on 16 vCPUs (Intel Xeon)."]}